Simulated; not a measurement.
{"formula": "BaY2MgO5", "space_group": "Immm", "property": "refractive index and optical absorption", "method": {"name": "r²SCAN by independent particles, moved to HSE06's gap, without excitons, local fields, phonons or spin–orbit coupling", "program": "dft", "known_error": "In our tests on 54 crystals with direct gaps over 1.2 eV, it missed the refractive index measured below the gap by 3% on average, while Abbe numbers were about a quarter too high, and absorption near the edge was often only half the measured."}, "notes": ["Coordinates of k are in the reciprocal axes of the conventional cell.", "The remaining notes are on the crystal's structure and ground state.", "The gap in r²SCAN is typically 20 to 30% too narrow, by our tests."], "values": {"refractive_index_at_long_wavelengths": 1.94, "electronic_permittivity": 3.76, "refractive_index_at_589_nm": 1.97, "refractive_index_at_589_nm_by_polarisation": {"along a": 1.96, "along b": 1.98, "along c": 1.98}, "birefringence_at_long_wavelengths": 0.017, "birefringence_at_589_nm": 0.018, "abbe_number": 42, "onset_of_direct_absorption_at_1_per_μm_eV": 5.09, "onset_above_band_gap_eV": 0.61, "onset_of_direct_absorption_at_10_per_μm_eV": 5.77, "direct_absorption_at_589_nm_per_μm": 0, "efficiency_of_an_ideal_solar_cell_0.5_μm_thick_by_direct_absorption_percent": 0.0}, "structure": {"cell": {"a": 3.769, "b": 5.78, "c": 11.361}, "sites": [["Ba", "2a", 0, 0, 0], ["Y", "4j", 0.5, 0, 0.2953], ["Mg", "2c", 0.5, 0.5, 0], ["O", "2d", 0.5, 0, 0.5], ["O", "8l", 0, 0.2398, 0.3514]], "relaxed_in": "r²SCAN", "starting_structure": "a calculated one, made by putting other elements into a structure from the Materials Project or the Crystallography Open Database and relaxing it with the learned potential PET-OMat"}, "ground_state": {"method": "r²SCAN", "program": "dft", "energy_above_hull_meV_per_atom": 21, "magnetic_order": "none"}, "notes_on_the_results": {"notes": ["Every transition is moved up by 1.00 eV, which makes the least direct gap 4.48 eV, as in HSE06. That is also its band gap.", "The transition across r²SCAN's least direct gap, at the zone-boundary point k = (0, 0, 1), is weak: its Kane energy 2|p|²/m is 0.14 eV, as a mean over polarisations (0.00 along a, 0.43 along b and 0.00 along c). No transition at that point up to 3.0 eV higher has a mean Kane energy of 1 eV.", "Direct absorption that is under 1 per μm, but can still matter in a thick piece, begins at the least direct gap of 4.48 eV.", "Some polarisation reaches 1 per μm at 4.96 eV, and at 5.26 eV all of them do, a spread of 0.30 eV. By axis, it is first reached at 5.11 eV along a, 4.96 eV along b and 5.26 eV along c.", "Up to 11 eV, the mean ε₂, smoothed, has a peak of 6.6 at 10.1 eV.", "The onsets share the error of HSE06's gap. In our tests on crystals other than halides to which it gave 4 to 6 eV, HSE06 missed 14 measured band gaps by 0.4 eV on average, nearly always too narrow, and 28 edges of absorption by as much, either way."]}, "run_times": {"this_property": ["HSE06 single point with band energies (9 atoms, 48 k-points, bands at 3 k-points): 11 s on 16 vCPUs (AMD EPYC).", "r²SCAN single point with independent-particle optics, 2 runs (9 atoms, 128 k-points): 11 s (1 k-point for the optics, 30 empty bands) and 1.8 min (43 empty bands) on 4 vCPUs (AMD EPYC).", "Together these used 11 vCPU-minutes."]}}